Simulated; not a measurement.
{"series": "XPS lines: Si in place of the oxide's cation at the interface, for amorphous HfO₂ between electrodes, by the electrode", "what_changes": "the electrode. The atom with the hole differs too, as each member says", "about": "These values are gathered from the members' own records, and the series may have further members that aren't given here. A pair of members is compared in the methods that have both. The methods disagree on it if two put it in opposite orders, each by more than any stated margin, and it's otherwise too close to tell if one is within that margin. Signs are counted likewise. A percentage is null where the mean size is within the margin. Agreement between methods doesn't show that they're right.", "quantities": [{"quantity": "the change that the defect makes in an atom's N 1s binding energy, in eV", "methods_and_checks": ["XPS binding energies by ΔSCF in VASP 6.6.1, with plane waves to 420 eV and PAW potentials, in the meta-GGA r²SCAN, the meta-GGA LAK and the GGA PBEsol, each self-consistent. A binding energy is the total energy with one core electron taken from one atom, less the ground state's, with the atoms held. The valence electrons relax about the hole. The hole is spherical and has no spin, and the other core electrons are frozen, so there are no multiplets, spin–orbit splittings, satellites or widths. The structures were relaxed beforehand in our DFT code's r²SCAN. The runs have the one k-point (¼, ¼, 0), 0.2 eV of Gaussian smearing and no spin. The electron goes to the Fermi level, so the cell stays neutral. The hole's periodic images are removed by this study's own model of a Gaussian charge between grounded plates, with the oxide's calculated optical permittivity. The metal's electrons screen the hole, partly on its own atom, whose gain is counted in the bands within about 1 eV of the Fermi level. Holes are made only in the metal and within about 5.5 Å of it, since in so small a cell a further one and its images can pull the oxide's conduction band down to the Fermi level. The defect has the lowest form that a search found near its site, from starts that were built by rule or proposed by learned potentials. It's named as it was built, and its bonds show what it became. Only a few of the added and near atoms have a hole. Most near ones were picked for a bond to an added atom or for the largest change of their potential in our DFT code, so they aren't typical. The Fermi level sets its charge. Its own images are removed by that model too, with the static permittivity and a charge that is fitted to the far atoms' levels. Each binding energy is calculated as a difference from the same line in a gas, and put on an absolute scale by the measured N 1s at 405.56 eV in NH₃ (as given in Huang, J. Chem. Theory Comput., 20, 7990, 2024). A shift uses no measured value. Against measurements, this study's HSE06 values (r²SCAN's at metals) were off on average by 0.32 eV (28.4%) in 55 shifts of atoms at interfaces or defects (with the right sign in 50 of the 51 of 0.3 eV or more), 0.33 eV (12.1%) in 16 shifts between layers (with the right sign in 16 of the 16 of 0.3 eV or more) and 0.42 eV (42% of a typical shift of 1 eV) in 38 lines counted from another element's or from a metal's Fermi level. Our marks are 25% with nine right signs in ten for each of the first two groups, and 0.5 eV for the third. By those, the first misses. Without GeO₂'s values, whose miss led us to change Ge's PAW file, the first group was 0.29 eV (26.6%) off, and the first misses. 49 more measured values have no calculated one. A measured peak's assignment to a bonding is itself often inferred, and some were measured on another shell, as Ga's and Ge's 3d. As a test of the frozen core, HSE06's shifts between gas molecules were set against all-electron ΔSCF in PySCF: N 1s was, on average over 5 shifts, 0.07 eV (2%) off. Each value is one atom's, in one small model, and atoms of one bonding differ by a few tenths of an eV in a glass. The core is frozen but for the hole."], "members": [{"member": "TaN(001) with 4.8 more O per nm²: Si in place of Hf (built at Hf194), 3.0 Å into the amorphous HfO₂ from the electrode's outer plane at interface 1: N108, 3.1 Å from the defect's centre, with bonds to five Ta", "note": "With the defect, 6 bonds beyond the defect's own atoms have formed or broken, so the changes include a rearrangement of the stack.", "r²SCAN": 0.05, "LAK": 0.08, "PBEsol": 0.01}, {"member": "TiN(001) with 5.2 more O per nm²: Si in place of Hf (built at Hf191), 3.1 Å into the amorphous HfO₂ from the electrode's outer plane at interface 1: N105, 3.5 Å from the defect's centre, with bonds to five Ti", "r²SCAN": -0.18, "LAK": -0.18, "PBEsol": -0.19}], "agreement": {"margin": 0.1, "all methods": {"on_each_member's_sign": {"agree": 1, "disagree": 0, "too_close_to_tell": 1}, "on_each_pair's_order": {"agree": 1, "disagree": 0}}, "LAK against r²SCAN": {"on_each_member's_sign": {"agree": 1, "disagree": 0, "too_close_to_tell": 1}, "on_each_pair's_order": {"agree": 1, "disagree": 0}, "mean_difference": 0.015, "mean_absolute_difference_as_percent_of_the_mean_size": 13.0, "mean_absolute_difference_in_changes_between_members_as_percent_of_their_mean_size": 13.0}, "PBEsol against r²SCAN": {"on_each_member's_sign": {"agree": 1, "disagree": 0, "too_close_to_tell": 1}, "on_each_pair's_order": {"agree": 1, "disagree": 0}, "mean_difference": -0.025, "mean_absolute_difference_as_percent_of_the_mean_size": 21.7, "mean_absolute_difference_in_changes_between_members_as_percent_of_their_mean_size": 13.0}}}, {"quantity": "the change that the defect makes in an atom's O 1s binding energy, in eV", "methods_and_checks": ["XPS binding energies by ΔSCF in VASP 6.6.1, with plane waves to 420 eV and PAW potentials, in the meta-GGA r²SCAN, the meta-GGA LAK and the GGA PBEsol, each self-consistent. A binding energy is the total energy with one core electron taken from one atom, less the ground state's, with the atoms held. The valence electrons relax about the hole. The hole is spherical and has no spin, and the other core electrons are frozen, so there are no multiplets, spin–orbit splittings, satellites or widths. The structures were relaxed beforehand in our DFT code's r²SCAN. The runs have the one k-point (¼, ¼, 0), 0.2 eV of Gaussian smearing and no spin. The electron goes to the Fermi level, so the cell stays neutral. The hole's periodic images are removed by this study's own model of a Gaussian charge between grounded plates, with the oxide's calculated optical permittivity. The metal's electrons screen the hole, partly on its own atom, whose gain is counted in the bands within about 1 eV of the Fermi level. Holes are made only in the metal and within about 5.5 Å of it, since in so small a cell a further one and its images can pull the oxide's conduction band down to the Fermi level. The defect has the lowest form that a search found near its site, from starts that were built by rule or proposed by learned potentials. It's named as it was built, and its bonds show what it became. Only a few of the added and near atoms have a hole. Most near ones were picked for a bond to an added atom or for the largest change of their potential in our DFT code, so they aren't typical. The Fermi level sets its charge. Its own images are removed by that model too, with the static permittivity and a charge that is fitted to the far atoms' levels. Each binding energy is calculated as a difference from the same line in a gas, and put on an absolute scale by the measured O 1s at 539.9 eV in H₂O (as given in Huang, J. Chem. Theory Comput., 20, 7990, 2024). A shift uses no measured value. Against measurements, this study's HSE06 values (r²SCAN's at metals) were off on average by 0.32 eV (28.4%) in 55 shifts of atoms at interfaces or defects (with the right sign in 50 of the 51 of 0.3 eV or more), 0.33 eV (12.1%) in 16 shifts between layers (with the right sign in 16 of the 16 of 0.3 eV or more) and 0.42 eV (42% of a typical shift of 1 eV) in 38 lines counted from another element's or from a metal's Fermi level. Our marks are 25% with nine right signs in ten for each of the first two groups, and 0.5 eV for the third. By those, the first misses. Without GeO₂'s values, whose miss led us to change Ge's PAW file, the first group was 0.29 eV (26.6%) off, and the first misses. 49 more measured values have no calculated one. A measured peak's assignment to a bonding is itself often inferred, and some were measured on another shell, as Ga's and Ge's 3d. Of the shifts in the first two groups, O's 12 were 0.50 eV (32.1%) off. As a test of the frozen core, HSE06's shifts between gas molecules were set against all-electron ΔSCF in PySCF: O 1s was, on average over 15 shifts, 0.02 eV (1%) off. Each value is one atom's, in one small model, and atoms of one bonding differ by a few tenths of an eV in a glass. The core is frozen but for the hole."], "members": [{"member": "TaN(001) with 4.8 more O per nm²: Si in place of Hf (built at Hf194), 3.0 Å into the amorphous HfO₂ from the electrode's outer plane at interface 1: O168, bonded to the added Si, with bonds to two Hf and one Si", "note": "With the defect, 6 bonds beyond the defect's own atoms have formed or broken, so the changes include a rearrangement of the stack.", "r²SCAN": 1.06, "LAK": 1.1, "PBEsol": 1.0}, {"member": "TiN(001) with 5.2 more O per nm²: Si in place of Hf (built at Hf191), 3.1 Å into the amorphous HfO₂ from the electrode's outer plane at interface 1: O286, bonded to the added Si, with bonds to two Hf and one Si", "r²SCAN": 0.76, "LAK": 0.8, "PBEsol": 0.73}, {"member": "Ti₃AlC(001): Si in place of Hf (built at Hf170), 3.2 Å into the amorphous HfO₂ from the electrode's outer plane at interface 1: O117, bonded to the added Si, with bonds to two Hf and one Si", "r²SCAN": 1.51, "LAK": 1.56}], "agreement": {"margin": 0.1, "all methods": {"on_each_member's_sign": {"agree": 3, "disagree": 0}, "on_each_pair's_order": {"agree": 3, "disagree": 0}}, "LAK against r²SCAN": {"on_each_member's_sign": {"agree": 3, "disagree": 0}, "on_each_pair's_order": {"agree": 3, "disagree": 0}, "mean_difference": 0.0433, "mean_absolute_difference_as_percent_of_the_mean_size": 3.9, "mean_absolute_difference_in_changes_between_members_as_percent_of_their_mean_size": 1.3}, "PBEsol against r²SCAN": {"on_each_member's_sign": {"agree": 2, "disagree": 0}, "on_each_pair's_order": {"agree": 1, "disagree": 0}, "mean_difference": -0.045, "mean_absolute_difference_as_percent_of_the_mean_size": 4.9, "mean_absolute_difference_in_changes_between_members_as_percent_of_their_mean_size": 10.0}}}, {"quantity": "the added atom's Si 2p binding energy from the Fermi level, in eV", "methods_and_checks": ["XPS binding energies by ΔSCF in VASP 6.6.1, with plane waves to 420 eV and PAW potentials, in the meta-GGA r²SCAN, the meta-GGA LAK and the GGA PBEsol, each self-consistent. A binding energy is the total energy with one core electron taken from one atom, less the ground state's, with the atoms held. The valence electrons relax about the hole. The hole is spherical and has no spin, and the other core electrons are frozen, so there are no multiplets, spin–orbit splittings, satellites or widths. The structures were relaxed beforehand in our DFT code's r²SCAN. The runs have the one k-point (¼, ¼, 0), 0.2 eV of Gaussian smearing and no spin. The electron goes to the Fermi level, so the cell stays neutral. The hole's periodic images are removed by this study's own model of a Gaussian charge between grounded plates, with the oxide's calculated optical permittivity. The metal's electrons screen the hole, partly on its own atom, whose gain is counted in the bands within about 1 eV of the Fermi level. Holes are made only in the metal and within about 5.5 Å of it, since in so small a cell a further one and its images can pull the oxide's conduction band down to the Fermi level. The defect has the lowest form that a search found near its site, from starts that were built by rule or proposed by learned potentials. It's named as it was built, and its bonds show what it became. Only a few of the added and near atoms have a hole. Most near ones were picked for a bond to an added atom or for the largest change of their potential in our DFT code, so they aren't typical. The Fermi level sets its charge. Its own images are removed by that model too, with the static permittivity and a charge that is fitted to the far atoms' levels. Each binding energy is calculated as a difference from the same line in a gas, and put on an absolute scale by the measured Si 2p at 107.3 eV in SiH₄ (as given in Ozaki, arXiv:1607.05544, 2016). A shift uses no measured value. Against measurements, this study's HSE06 values (r²SCAN's at metals) were off on average by 0.32 eV (28.4%) in 55 shifts of atoms at interfaces or defects (with the right sign in 50 of the 51 of 0.3 eV or more), 0.33 eV (12.1%) in 16 shifts between layers (with the right sign in 16 of the 16 of 0.3 eV or more) and 0.42 eV (42% of a typical shift of 1 eV) in 38 lines counted from another element's or from a metal's Fermi level. Our marks are 25% with nine right signs in ten for each of the first two groups, and 0.5 eV for the third. By those, the first misses. Without GeO₂'s values, whose miss led us to change Ge's PAW file, the first group was 0.29 eV (26.6%) off, and the first misses. 49 more measured values have no calculated one. A measured peak's assignment to a bonding is itself often inferred, and some were measured on another shell, as Ga's and Ge's 3d. Of the shifts in the first two groups, Si's 36 were 0.20 eV (10.8%) off. As a test of the frozen core, HSE06's shifts between gas molecules were set against all-electron ΔSCF in PySCF: Si 2p was, on average over 5 shifts, 0.26 eV (12%) too large. Each value is one atom's, in one small model, and atoms of one bonding differ by a few tenths of an eV in a glass. The core is frozen but for the hole."], "members": [{"member": "TaN(001) with 4.8 more O per nm²: Si in place of Hf (built at Hf194), 3.0 Å into the amorphous HfO₂ from the electrode's outer plane at interface 1: Si314, added, with bonds to four O", "note": "With the defect, 6 bonds beyond the defect's own atoms have formed or broken, so the changes include a rearrangement of the stack.", "r²SCAN": 103.01, "LAK": 103.24, "PBEsol": 102.79}, {"member": "TiN(001) with 5.2 more O per nm²: Si in place of Hf (built at Hf191), 3.1 Å into the amorphous HfO₂ from the electrode's outer plane at interface 1: Si302, added, with bonds to five O", "r²SCAN": 102.74, "LAK": 102.9, "PBEsol": 102.49}, {"member": "Ti₃AlC(001): Si in place of Hf (built at Hf170), 3.2 Å into the amorphous HfO₂ from the electrode's outer plane at interface 1: Si286, added, with bonds to four O", "r²SCAN": 103.81, "LAK": 103.99, "PBEsol": 103.46}], "agreement": {"margin": 0.1, "all methods": {"on_each_member's_sign": {"agree": 3, "disagree": 0}, "on_each_pair's_order": {"agree": 3, "disagree": 0}}, "LAK against r²SCAN": {"on_each_member's_sign": {"agree": 3, "disagree": 0}, "on_each_pair's_order": {"agree": 3, "disagree": 0}, "mean_difference": 0.19, "mean_absolute_difference_as_percent_of_the_mean_size": 0.2, "mean_absolute_difference_in_changes_between_members_as_percent_of_their_mean_size": 6.5}, "PBEsol against r²SCAN": {"on_each_member's_sign": {"agree": 3, "disagree": 0}, "on_each_pair's_order": {"agree": 3, "disagree": 0}, "mean_difference": -0.273, "mean_absolute_difference_as_percent_of_the_mean_size": 0.3, "mean_absolute_difference_in_changes_between_members_as_percent_of_their_mean_size": 12.1}}}]}